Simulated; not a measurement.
{"formula": "Ti5NbBi2", "space_group": "I4/mmm", "property": "plasma frequency and Fermi velocity", "method": {"name": "r²SCAN", "program": "The DFT code and BoltzTraP2 26.3.1", "known_error": "In our tests on 28 metals, its plasma frequencies missed the measured ones by 13% in the median and were mostly too high, most of all in the magnets Fe and FeSn, at 1.7 and 2.6 times the measured."}, "notes": ["BoltzTraP2 interpolated the bands from 11826 irreducible k-points. The sums over the Fermi surface are at 300 K, without spin–orbit coupling, averaged over magnetic domains. The plasma frequency is Drude's, unscreened. All electrons are taken to have one mean free path λ, which isn't calculated. Correlations that make electrons heavier are left out.", "These are the figures of the magnetic order that is given, and can change much with that order.", "The remaining notes are on the crystal's structure and ground state.", "r²SCAN can give a metal moments that are too large, or that the real one lacks, and can choose the wrong order."], "caution": "The crystal's structure or ground state is in some doubt; see the notes after the results.", "values": {"plasma_frequency_eV": 2.18, "rms_fermi_velocity_1e5_m_per_s": 1.95, "resistivity_times_mean_free_path_1e-16_ohm_m2": 22.1, "lowest_plasma_frequency_eV": 1.87, "highest_plasma_frequency_eV": 2.7, "resistivity_times_mean_free_path_along_best_axis_1e-16_ohm_m2": 15.6, "resistivity_times_mean_free_path_along_worst_axis_1e-16_ohm_m2": 27.9}, "structure": {"cell": {"a": 4.993, "c": 12.135}, "sites": [["Ti", "2a", 0, 0, 0], ["Ti", "8g", 0, 0.5, 0.1186], ["Nb", "2b", 0, 0, 0.5], ["Bi", "4e", 0, 0, 0.2491]], "relaxed_in": "r²SCAN", "starting_structure": "a calculated one from the Alexandria database"}, "ground_state": {"method": "r²SCAN", "program": "dft", "energy_above_hull_meV_per_atom": 39, "magnetic_order": "antiferromagnetic"}, "notes_on_the_results": {"notes": ["The plasma frequency is 1.87 eV in the ab plane and 2.70 along c, with a root mean square of 2.18. On their own k-mesh, these sums have 0.90 states per eV and atom at the Fermi level.", "The resistivity times λ is 27.9 × 10⁻¹⁶ Ω m² in the ab plane and 15.6 along c, with a harmonic mean of 22.1.", "The remaining notes are on the crystal's structure and ground state.", "Another structure of this formula, one built by analogy with a form of Ti₅NbSb₂, in space group P-4m2, lies 13 meV per atom below the crystal.", "In its magnetic order, a distortion strains the crystal by up to 0.2% and shifts atoms by up to 0.02 Å, which is averaged out in the structure that is given."]}, "run_times": {"this_property": ["r²SCAN single point with band energies, 38 runs (16 atoms, 288 k-points, spin-polarised): from 44 s (bands at 69 k-points) to 3.8 min (bands at 592 k-points) on 16 vCPUs, summing to 73 min.", "BoltzTraP2, band interpolation and Boltzmann transport, 4 runs (16 atoms, 20 bands): from 5 s (69 irreducible k-points) to 14 s (1,528 irreducible k-points) on 4 vCPUs (Intel Xeon), summing to 29 s.", "BoltzTraP2, band interpolation and Boltzmann transport, 2 runs (16 atoms, 20 bands): 57 s (3,958 irreducible k-points) and 7.5 min (11,826 irreducible k-points) on 32 vCPUs (Intel Xeon).", "Together these used 24 vCPU-hours."]}}